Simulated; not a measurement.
{"formula": "ScMnGa", "space_group": "Imma", "property": "magnetic moments under pressure", "method": {"name": "r²SCAN, from cells of slightly less and more volume with the shape and atoms relaxed, at 0 K", "program": "dft", "known_error": "In our tests of r²SCAN on three strongly magnetic metals, the net moment's fall with pressure was within 12% of the measured one in two of them, but three times too small in YFe₂, and in 29 crystals whose d ln m/d ln V was 1 or more, another meta-GGA found no magnetic order in half, and typically differed by a factor of two in the rest."}, "notes": ["r²SCAN can give V, Cr or Mn moments that are too large, or that the real metal lacks, and may then make it far too soft. In one test, on ten metals in which a third or more of the atoms were of those elements and had at least 1 μB, three bulk moduli were 24 to 43% below the measured ones, and the rest within 18%.", "The remaining notes are on the crystal's structure and ground state.", "r²SCAN can give a metal moments that are too large, or that the real one lacks, and can choose the wrong order.", "r²SCAN's large moments on Mn made several metals' volumes over 5% too large in our tests."], "caution": "The crystal's structure or ground state is in some doubt; see the notes after the results.", "values": {"log_moment_slope_with_log_volume": 0.83, "hydrostatic_bulk_modulus_GPa": 81.9}, "structure": {"cell": {"a": 5.162, "b": 5.383, "c": 7.402}, "sites": [["Sc", "4e", 0, 0.25, 0.6227], ["Mn", "4c", 0.25, 0.25, 0.25], ["Ga", "4a", 0, 0, 0]], "relaxed_in": "r²SCAN", "starting_structure": "a calculated one from the Alexandria database"}, "ground_state": {"method": "r²SCAN", "program": "dft", "energy_above_hull_meV_per_atom": 35, "magnetic_order": "antiferromagnetic"}, "notes_on_the_results": {"notes": ["With 2% less and more volume (steps of 0.02 in ln V), and the shape and atoms relaxed, in the same magnetic order, the pressure changes by +1.70 and −1.57 GPa, which is a bulk modulus of 81.9 GPa. Each 1% of volume changes a by 0.35%, b by 0.34% and c by 0.32%.", "The integral of the spin density's size, which is 1.41 μB per atom, changes by −1.71% when squeezed and by +1.63% when stretched, so d ln m/d ln V is 0.83.", "The remaining notes are on the crystal's structure and ground state.", "The crystal lies 35 meV per atom above another structure of this formula, one from our own calculations in space group P-62m."]}, "run_times": {"this_property": ["r²SCAN relaxation in a fixed cell, 6 runs (6 atoms, 10×10×10 k-mesh, spin-polarised): from 21 s (1 step) to 36 s (3 steps) on 16 vCPUs (AMD EPYC), summing to 2.9 min."]}}